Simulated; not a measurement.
{"formula": "BaRuO3", "space_group": "R-3m", "property": "vacancy", "of": {"defect": "Ba vacancy", "site": ["Ba", "6c", 0, 0, 0.218], "charge": 0}, "method": {"name": "r²SCAN supercell, relaxed in a fixed cell", "program": "dft", "known_error": "In 25 pure metals the vacancy's energy was 0.3 eV from the measured one on average and up to 1.1 eV off; no alloy or metallic compound was checked, and of magnetic compounds only two oxides, whose O vacancies were 0.3 and 0.9 eV too high."}, "notes": ["It is in a ferrimagnetic supercell of 60 atoms that repeats every 9.8 Å.", "In the compound the chemical potential of Ba is at most its element's, and wherever it is lower, the vacancy costs less by as much.", "An element's sites are numbered in the order in which the structure lists them.", "The remaining notes are on the crystal's structure and ground state.", "Without a U, r²SCAN can turn an insulating oxide or halide with moments into a metal.", "r²SCAN can give a metal moments that are too large, or that the real one lacks, and can choose the wrong order."], "caution": "The crystal's structure or ground state is in some doubt; see the notes after the results.", "structure": {"cell": {"a": 5.771, "c": 21.549}, "sites": [["Ba", "3a", 0, 0, 0], ["Ba", "6c", 0, 0, 0.218], ["Ru", "3b", 0, 0, 0.5], ["Ru", "6c", 0, 0, 0.3832], ["O", "9e", 0.5, 0, 0], ["O", "18h", 0.1563, 0.8437, 0.5584]], "relaxed_in": "r²SCAN", "starting_structure": "a calculated one from the Materials Project"}, "values": {"formation_energy_with_its_atom_put_in_its_element_eV": 6.42, "the_same_with_no_atom_moved_eV": 7.15, "element_as": "bcc Ba (space group Im-3m)", "change_of_net_moment_muB": -1.0}, "ground_state": {"method": "r²SCAN", "program": "dft", "energy_above_hull_meV_per_atom": 0, "magnetic_order": "ferrimagnetic", "kind_of_order_is_decided_in_this_method": false}, "notes_on_the_results": {"notes": ["Of the sites that DFT relaxed, the cheapest is Ba2.", "Relaxing moves the nearest atoms: 12 O by 0.07 Å outwards on average.", "A learned potential (PET-OMat) gave DFT its first guesses, and found no other low minimum by pushing the atoms around this vacancy. Also relaxed: Ba1, 0.27 eV higher (its largest move is O's 0.09 Å). That comparison is only on the relaxation's coarser k-points.", "The remaining notes are on the crystal's structure and ground state.", "The magnetic order is undecided, since the states that were compared may fill their orbitals differently.", "A distortion to a lower symmetry strains the crystal by up to 0.5% and shifts atoms by up to 0.03 Å, which is averaged out in the structure that is given.", "The ground state leaves out spin–orbit coupling, which is strong on Ru, and can change or remove the moments, and with them the order and any gap."]}, "run_times": {"this_property": ["The learned potential PET-OMat, relaxations of a supercell with a vacancy (59 atoms, 2 defect positions): 41 s on 16 vCPUs (Intel Xeon).", "r²SCAN relaxation in a fixed cell, 3 runs (24 k-points, spin-polarised): from 1.9 min to 3.8 min (both of those: 59 atoms, 7 steps) on 16 vCPUs (AMD EPYC), summing to 9.3 min.", "r²SCAN single point, 5 runs (spin-polarised): from 11 s (15 atoms, 96 k-points) to 8.0 min (59 atoms, 175 k-points) on 16 vCPUs (AMD EPYC), summing to 16 min.", "Together these used 6.8 vCPU-hours.", "Its runs, timed or not, include those on the perfect crystal, but not any shared ones behind its element's energy."]}}